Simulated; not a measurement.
{"formula": "La2Te2S", "space_group": "Cmc2_1", "property": "lattice thermal conductivity", "of": {"temperature_K": 600}, "method": {"name": "the phonons' Boltzmann equation with three-phonon, four-phonon and isotope scattering, and wave-like tunnelling between branches, on forces from r²SCAN+rVV10", "program": "The DFT code, phono3py 4.13 and FourPhonon 1.3, with our own scripts for the force constants", "known_error": "In our test of r²SCAN near 300 K on 44 crystals that are bonded in three dimensions, it lay typically 13% above single crystals' measured values and 50% above polycrystals', and one in ten was off by a factor of 2."}, "notes": ["Te and S are ordered here on sites with like surroundings, over which a real sample may mix them at random. The conductivity is the ordered model's. Scattering by disorder is left out, so the disordered alloy's may be several times lower, above all where it mixes unlike masses.", "The conductivity is a mean over directions, for the perfect lattice as it is at 0 K, whether or not that survives to this temperature.", "The force constants were fitted to the forces in 142 randomly displaced supercells, with Born charges found by perturbation theory with r²SCAN.", "The strongest bonds set the cubic forces' share, which says little of a loosely held atom.", "The carriers' medians are weighted by the heat that each mode carries, and that of the free path needn't be the product of the other two. These medians follow whichever modes still carry the heat, so more scattering can raise them.", "Branches are counted from the lowest at each wavevector.", "The phonons' mesh has 810 wavevectors, and a listed mode's share of the heat is that of all its equivalent wavevectors together. The modes nearest Γ also stand for the longer waves that the mesh misses, so their shares, and those of the lowest frequencies, depend on the mesh.", "Tunnelling between branches is in the conductivity, and is left out of the shares of the heat and of the medians.", "An element's sites are numbered in the order in which the structure lists them.", "Wavevectors q are in the reciprocal axes of the conventional cell. After ≡ comes the shortest equivalent one.", "The values leave out spin–orbit coupling.", "The remaining notes are on the crystal's structure and ground state.", "The gap in r²SCAN+rVV10 is typically 20 to 30% too narrow, by our tests.", "With spin–orbit coupling a gap in r²SCAN+rVV10 is usually too narrow, so it needn't be nearer the real one than the gap without."], "values": {"conductivity_W_per_m_K": 0.89, "conductivity_by_axis_W_per_m_K": {"a": 1.1, "b": 0.72, "c": 0.87}, "isotopically_pure_conductivity_W_per_m_K": 0.9, "conductivity_in_100_nm_grains_W_per_m_K": 0.76, "conductivity_by_axis_within_one_100_nm_grain_W_per_m_K": {"a": 0.95, "b": 0.58, "c": 0.75}, "frequency_below_which_heat_is_carried_in_100_nm_grains_cm-1": {"50%": 44, "90%": 99}, "percent_of_heat_by_the_lowest_three_branches_in_100_nm_grains": 57, "lattice_thermal_diffusivity_mm2_per_s": 0.72, "isochoric_heat_capacity_MJ_per_m3_K": 1.24, "heat_carriers": {"median_free_path_nm": 8.3, "median_speed_km_per_s": 1.5, "median_lifetime_ps": 5.4, "percent_of_heat_capacity_that_carries_half_the_heat": 1.8}, "frequency_below_which_heat_is_carried_cm-1": {"50%": 36, "90%": 93}, "percent_of_heat_by_frequency_cm-1": {"0 to 20": 23, "20 to 40": 30, "40 to 60": 17, "60 to 80": 15, "80 to 100": 7, "100 to 120": 3, "120 to 140": 2, "over 140": 3}, "percent_of_heat_by_branch": {"1": 22, "2": 18, "3": 23, "4": 5, "5": 4, "6": 4, "7 to 30": 23}, "modes_that_carry_the_most_heat": [{"branch": 3, "at": "q = (1/15, 0, 0)", "equivalent_wavevectors": 2, "frequency_cm-1": 19, "speed_km_per_s": 3.8, "lifetime_ps": 26, "percent_of_heat": 2.5}, {"branch": 3, "at": "q = (0, 1/3, 0)", "equivalent_wavevectors": 2, "frequency_cm-1": 22, "speed_km_per_s": 3.5, "lifetime_ps": 20, "percent_of_heat": 2.3}, {"branch": 3, "at": "q = (0, 1/3, 1/9)", "equivalent_wavevectors": 4, "frequency_cm-1": 28, "speed_km_per_s": 3.3, "lifetime_ps": 14, "percent_of_heat": 2.2}, {"branch": 2, "at": "q = (1/15, 1/3, 1/9)", "equivalent_wavevectors": 8, "frequency_cm-1": 18, "speed_km_per_s": 1.9, "lifetime_ps": 24, "percent_of_heat": 2.1}, {"branch": 3, "at": "q = (0, 0, 1/9)", "equivalent_wavevectors": 2, "frequency_cm-1": 15, "speed_km_per_s": 3.2, "lifetime_ps": 34, "percent_of_heat": 2.1}, {"branch": 1, "at": "q = (1/15, 0, 1/9)", "equivalent_wavevectors": 4, "frequency_cm-1": 11, "speed_km_per_s": 1.7, "lifetime_ps": 58, "percent_of_heat": 1.9}, {"branch": 1, "at": "q = (1/15, 1/3, 0)", "equivalent_wavevectors": 4, "frequency_cm-1": 14, "speed_km_per_s": 1.8, "lifetime_ps": 39, "percent_of_heat": 1.8}, {"branch": 3, "at": "q = (1/15, 0, 1/9)", "equivalent_wavevectors": 4, "frequency_cm-1": 26, "speed_km_per_s": 3.7, "lifetime_ps": 10, "percent_of_heat": 1.7}], "heat_capacity_weighted_anharmonic_linewidth_percent_of_frequency": 3.1, "cubic_forces_at_classical_thermal_displacements_percent_of_harmonic": 27, "four_phonon_percent_of_heat_carrying_phonons_scattering": 12, "tunnelling_percent_of_conductivity": 14}, "structure": {"cell": {"a": 4.541, "b": 17.77, "c": 8.223}, "sites": [["La", "4a", 0, 0.0514, 0], ["La", "4a", 0, 0.3228, 0.0772], ["Te", "4a", 0, 0.3023, 0.4709], ["Te", "4a", 0, 0.4501, 0.8037], ["S", "4a", 0, 0.0955, 0.6607]], "relaxed_in": "r²SCAN+rVV10", "starting_structure": "a calculated one from the Alexandria database"}, "ground_state": {"method": "r²SCAN+rVV10", "program": "dft", "energy_above_hull_meV_per_atom": 41, "magnetic_order": "none"}, "notes_on_the_results": {"notes": ["The conductivity would be 13% higher without four-phonon scattering, and 1% lower in the relaxation-time approximation.", "Our own correction for the longest sound waves, which phono3py's mesh samples poorly, gives 9% of the conductivity.", "The grains' walls are taken to scatter every phonon. The conductivity in grains includes 0.13 W/(m K) of tunnelling, which was calculated again with the walls' scattering added to the modes' widths. The values by axis within one grain include tunnelling.", "Tunnelling isn't calculated again for the mean values without four-phonon scattering and with one isotope of each element, but is held at 0.13 W/(m K).", "By the fitted force constants, the lowest optical mode at Γ is 58 cm⁻¹, moving the atoms mostly along c, with 56% of its kinetic energy on Te (42% on Te1 and 14% on Te2) and 42% on La (38% on La2); and the lowest mode of the waves that double the cell, at the zone-boundary point q = (1, 0, 0) ≡ (0, 1, 0), is 27 cm⁻¹, moving the atoms mostly along c, with 47% of its kinetic energy on Te (28% on Te2 and 19% on Te1) and 47% on La (32% on La1 and 15% on La2). Under 40 cm⁻¹ the fit can be off by tens of cm⁻¹, and can hide a weak instability. A mode can be low because its atoms are heavy, so these shares needn't show which atom is held most loosely.", "A separate calculation of its harmonic spectrum, by frozen waves, found no imaginary mode at its own wavevectors."]}, "run_times": {"this_property": ["Drawing of randomly displaced supercells: 1 s on 4 vCPUs (Intel Xeon).", "r²SCAN+rVV10 single point, 146 runs: from 5 s (40 atoms, 4 k-points) to 60 s (50 atoms, 2×2×2 k-mesh) on 16 vCPUs, summing to 40 min.", "r²SCAN DFPT permittivity and Born charges with their ground state (10 atoms, 48 k-points, further k-points of its own for the field's response): 1.9 min on 4 vCPUs (Intel Xeon 6975P-C).", "phono3py and FourPhonon, phonon Boltzmann transport with three-phonon scattering and randomly sampled four-phonon processes, after a fit of force constants to given forces (10 atoms, 810 three-phonon q-points): 3.5 min on 16 vCPUs (AMD EPYC).", "Together these used 12 vCPU-hours."]}}